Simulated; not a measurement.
{"formula": "NdBN2", "space_group": "R-3c", "property": "band gap", "method": {"name": "HSE06, without phonons or spin–orbit coupling", "program": "our DFT code", "known_error": "In our tests on six semiconductors with 4f electrons in the core, HSE06's gap was narrower than the measured one, mostly an edge of absorption, by 0.35 eV on average and by up to 0.6."}, "notes": ["Real 4f levels can lie within the gap, and absorb light below it.", "The remaining notes are on the crystal's structure and ground state.", "Nd is calculated as trivalent, with its 4f electrons held in the core, so their moment and levels are left out. Its PAW file is pslibrary's, regenerated with an added f projector that was set by agreement with VASP."], "values": {"band_gap_eV": 3.2, "gap_type": "direct", "valence_top_at": "Γ", "conduction_bottom_at": "Γ", "least_direct_gap_eV": 3.2}, "structure": {"cell": {"a": 12.134, "c": 6.951}, "sites": [["Nd", "18e", 0.4545, 0, 0.25], ["B", "18e", 0.1193, 0, 0.25], ["N", "18e", 0.2409, 0, 0.25], ["N", "18e", 0.8778, 0, 0.25]], "relaxed_in": "r²SCAN", "starting_structure": "a calculated one from the Materials Project"}, "ground_state": {"method": "r²SCAN", "program": "our DFT code", "energy_above_hull_meV_per_atom": 0, "band_gap_eV": 2.55, "magnetic_order_without_4f_moments": "none"}, "run_times": {"this_property": ["Our DFT code, HSE06 single point with band energies (24 atoms, 32 k-points, bands at 1 k-point): 2.0 min on 16 vCPUs (Intel Xeon)."]}}